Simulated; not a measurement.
{"formula": "CuIn", "space_group": "Cmcm", "property": "relaxed structure and formation energy", "method": {"name": "r²SCAN", "program": "dft", "known_error": "On alloys and other crystals with few anions or none in our tests, it missed measured formation enthalpies by 0.05 eV per atom and volumes by 1.5% on average. Its competing phases and elements may have used any of our builds. Put on one zero, their energies agreed within 0.13 meV per atom in nine of ten, but about one magnetic run in fifty ended in another state."}, "notes": ["A learned potential took the relaxation's first steps, and DFT finished it. No distortion of lower symmetry was looked for, except any that an order of spins or orbitals brings, so the crystal may be unstable against one.", "The hull is built from a list of measured and predicted phases of these elements, in the same method. Most of those were relaxed by a learned potential and then loosely by DFT, which in a few left the potential's cell as it was.", "In our tests the cohesive energies of 22 transition metals missed by 0.4 eV per atom on average, and a compound carries its elements' errors in proportion.", "The states at the Fermi level are averaged over about 0.1 eV.", "The formation energy is relative to fcc Cu and tetragonal In."], "values": {"formation_energy_eV_per_atom": 0.019, "energy_above_hull_meV_per_atom": 80, "cohesive_energy_eV_per_atom": 3.13, "band_gap_eV": 0.0, "states_at_fermi_level_per_eV_per_atom": 0.31, "unenhanced_sommerfeld_coefficient_mJ_per_K2_per_mol_of_atoms": 0.73, "density_g_per_cm3": 8.49, "volume_Å3_per_atom": 17.45, "magnetic_order": "none", "dimensions_of_bonding": 3, "is_polar": false, "nearest_neighbours_Å": {"Cu–Cu": 2.52, "Cu–In": 2.72}, "neighbours": {"Cu": "2 Cu at 2.52 Å and 7 In (1 at 2.72, 2 at 2.78 and 4 at 2.80 Å)", "In": "7 Cu (1 at 2.72, 2 at 2.78 and 4 at 2.80 Å) and 6 In (4 at 3.32 and 2 at 3.42 Å)"}, "lowest_mixture_of_other_formulas": [{"formula": "Cu10In7", "space_group": "C2/m", "share_of_atoms": 0.654, "formation_energy_eV_per_atom": -0.051, "structure_is_from": "the Materials Project"}, {"formula": "CuIn2", "space_group": "Fm-3m", "share_of_atoms": 0.346, "formation_energy_eV_per_atom": -0.078, "structure_is_by_analogy": true}], "energy_above_that_mixture_meV_per_atom": 80}, "structure": {"cell": {"a": 3.419, "b": 9.811, "c": 4.161}, "sites": [["Cu", "4c", 0, 0.0725, 0.25], ["In", "4c", 0, 0.3493, 0.25]], "relaxed_in": "r²SCAN", "before_relaxation": {"source": "a calculated one from the Alexandria database", "space_group": "Cmcm", "cell": {"a": 3.554, "b": 9.909, "c": 4.149}, "sites": [["Cu", "4c", 0, 0.0737, 0.25], ["In", "4c", 0, 0.351, 0.25]]}}, "notes_on_the_results": {"notes": ["Another structure of this formula, one from Alexandria in space group P6/mmm, lies 80 meV per atom below the crystal. That structure has a formation energy of −0.061 eV per atom and 18.4 Å³ per atom, and is listed with 6 atoms in its primitive cell. On its own mesh of k-points, that structure's gap is zero in r²SCAN.", "No lower state came from starting with parallel spins."]}, "run_times": {"relaxation_and_ground_state": ["The learned potential PET-MAD, first guess at the structure, which DFT may not use (4 atoms): 9 s on 4 vCPUs (AMD EPYC).", "r²SCAN single point, 4 runs (4 atoms): from 8 s (480 k-points, light settings) to 12 s (480 k-points, spin-polarised, light settings) on 4 vCPUs (Intel Xeon), summing to 40 s.", "r²SCAN relaxation (4 atoms, 576 k-points, 8 steps): 26 s on 4 vCPUs (Intel Xeon).", "r²SCAN relaxation (4 atoms, 2,940 k-points, 7 steps): 41 s on 16 vCPUs (Intel Xeon).", "r²SCAN single point with band energies (4 atoms, 648 k-points, bands at 490 k-points): 18 s on 4 vCPUs (Intel Xeon).", "Together these used 17 vCPU-minutes."]}}